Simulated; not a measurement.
{"molecule": "ZrPh(OMe)3", "what": "The cross section and rate for the ionisation of trimethoxo(phenyl)zirconium by electrons, with its polarisability, in the gas", "formula": "C9H14O3Zr", "ligands": {"Ph": "phenyl", "OMe": "methoxo"}, "about": "Each species is calculated as one molecule in vacuum, in its lowest form found. Molecules are chosen to fill series, and some have never been made.", "series": ["The ions of MPh(OMe)3, in the gas", "The ions of Zr(OMe)3X, in the gas"], "method": {"structure": "The lowest form found of the neutral, a singlet, from starts that the learned potential OrbMol-v2 proposed. It was relaxed in ωB97X-D3(BJ), in PySCF.", "cross_section": "The binary-encounter-Bethe (BEB) model of Kim and Rudd (Phys. Rev. A 50, 3954), a formula with no fitted constant, on the binding and kinetic energies of Hartree–Fock orbitals from PySCF 2.15.1. Those are in def2-TZVP. The level with the largest share (99%) of the orbital that ωB97X-D3(BJ)'s ion lacks is moved to ωB97M-V's vertical ionisation energy, as is any that lies above that, and the others keep Hartree–Fock's energies, which are often too deep. The rates depend strongly on those levels, so they're rougher than the peak. It's the total over all the ions that a collision gives, but leaves out excitation followed by autoionisation. Orbitals of like energies are listed together. Atoms beyond Ne have that basis uncontracted, and SBKJC core potentials, after Huo and Kim (Chem. Phys. Lett. 319, 576). Ionisation from those cores is left out.", "on_G₀W₀'s_levels": "The same sum, on ωB97X-D3(BJ)'s orbitals in that basis, with their binding energies from PySCF's G₀W₀ (density-fitted, by analytic continuation), and with no level moved. Each estimates a band of the photoelectron spectrum, without spin–orbit coupling, though beyond about 20 eV a real band often breaks up into satellites. Levels that DFT puts deeper than 40 eV only keep DFT's energies, and are marked so. A level's make-up is Löwdin's, in the free atoms' orbitals.", "dipole_and_polarisability": "ωB97M-V without its VV10 term, in PySCF, with all electrons in x2c-TZVPPall and diffuse functions. The polarisability is the electronic part alone, from the dipole in small static fields."}, "checks_against_measurements": ["On 1 measured peak cross section of a transition metal's compound, BEB on Hartree–Fock's levels is off by 0.30 Å² (2.0%), but that is too few to judge. BEB on G₀W₀'s levels is off by 9.7%.", "The rates, and the cross sections away from the peak, aren't checked.", "On 23 measured first photoelectron bands of transition metals' compounds (mostly closed shells), G₀W₀ is off by a mean of 0.25 eV (2.6%) and at most 0.7 eV, which passes the limit of 5% that was set beforehand. Their deeper levels aren't checked.", "On 16 measured polarisabilities (of hydrides, halides, three metallocenes and OsO4), ωB97M-V is off by a mean of 0.31 Å³ (3.6%), which passes the limit of 6% that was set beforehand, as do its trends. It had no case like this one, so this counts as unchecked."], "vertical_ionisation_energy_eV": {"ωB97M-V": 8.51, "PBE0-D3(BJ)": 8.39, "r²SCAN-D4": 8.19, "B2GP-PLYP-D3(BJ)": 8.55}, "Hartree–Fock_orbitals_[binding_eV,kinetic_eV,electrons]": [[8.7, 27.7, 4, "moved to the ionisation energy"], [10.4, 39.9, 2], [11.7, 53.8, 2], [12.0, 50.0, 6], [12.5, 46.5, 4], [12.9, 37.4, 2], [13.2, 23.8, 2], [14.5, 34.6, 2], [15.4, 32.3, 2], [16.3, 39.1, 2], [16.4, 44.0, 4], [16.7, 35.4, 10], [17.0, 44.9, 6], [18.5, 26.1, 2], [21.7, 38.9, 4], [24.5, 44.0, 6], [26.9, 42.2, 4], [30.7, 39.1, 2], [35.2, 70.0, 6], [41.9, 41.9, 4], [42.4, 42.4, 2], [68.9, 27.7, 2], [305.8, 435.9, 18], [558.8, 794.4, 6]], "BEB_cross_section_Å²": {"10 eV": 0.645, "12 eV": 1.68, "15 eV": 4.44, "20 eV": 10.2, "30 eV": 19.3, "50 eV": 27.3, "70 eV": 29.3, "100 eV": 29.0, "200 eV": 23.5, "500 eV": 14.0, "1000 eV": 8.57}, "its_peak": {"eV": 79, "Å²": 29.5}, "BEB_rate_coefficient_for_Maxwellian_electrons_m³_per_s": {"kT = 2 eV": {"value": 9.6e-16, "with_the_methods'_highest_and_lowest_ionisation_energies": [9.4e-16, 1.1e-15]}, "kT = 3 eV": {"value": 6.6e-15, "with_the_methods'_highest_and_lowest_ionisation_energies": [6.5e-15, 7.2e-15]}, "kT = 5 eV": {"value": 3.9e-14, "with_the_methods'_highest_and_lowest_ionisation_energies": [3.9e-14, 4.1e-14]}, "kT = 10 eV": {"value": 2e-13, "with_the_methods'_highest_and_lowest_ionisation_energies": [2e-13, 2e-13]}}, "on_G₀W₀'s_levels": {"G₀W₀_levels_[binding_eV,kinetic_eV,electrons,make-up]": [[8.7, 30.4, 4, "96% C 2p"], [9.0, 41.5, 2, "64% C 2p"], [10.2, 57.7, 2, "76% O 2p"], [10.6, 52.5, 6, "66% O 2p"], [11.1, 48.6, 4, "55% O 2p"], [11.6, 38.1, 2, "68% C 2p, 29% H 1s"], [12.0, 25.0, 2, "94% C 2p"], [13.0, 35.5, 2, "70% C 2p, 23% H 1s"], [13.9, 33.2, 2, "72% C 2p, 25% H 1s"], [14.3, 39.4, 2, "94% C 2p"], [14.9, 35.2, 2, "44% C 2p, 36% H 1s"], [15.1, 42.2, 4, "40% C 2p, 34% O 2p"], [15.3, 34.2, 8, "47% C 2p, 25% O 2p"], [15.4, 46.8, 6, "45% O 2p, 29% C 2p"], [16.6, 26.6, 2, "61% C 2p, 27% H 1s"], [18.6, 39.9, 2, "54% C 2p, 30% C 2s"], [19.0, 39.0, 2, "50% C 2p, 31% C 2s"], [21.8, 46.0, 6, "35% C 2s, 31% H 1s"], [22.8, 43.0, 4, "60% C 2s, 28% C 2p"], [25.7, 39.7, 2, "72% C 2s"], [29.9, 70.8, 6, "61% O 2s"], [36.9, 41.0, 6, "92% Zr 4p"], [60.5, 27.8, 2, "96% Zr 4s", "DFT's"], [279.7, 435.5, 18, "99% C 1s", "DFT's"], [522.5, 793.8, 6, "100% O 1s", "DFT's"]], "BEB_cross_section_Å²": {"10 eV": 0.667, "12 eV": 2.41, "15 eV": 6.03, "20 eV": 13.4, "30 eV": 23.8, "50 eV": 32.5, "70 eV": 34.4, "100 eV": 33.6, "200 eV": 26.9, "500 eV": 15.9, "1000 eV": 9.69}, "its_peak": {"eV": 75, "Å²": 34.5}, "BEB_rate_coefficient_for_Maxwellian_electrons_m³_per_s": {"kT = 2 eV": 1.2e-15, "kT = 3 eV": 8.7e-15, "kT = 5 eV": 5.1e-14, "kT = 10 eV": 2.5e-13}, "agreement": "Its first level, at 8.61 eV, is 1% above ωB97M-V's vertical ionisation energy. Its peak is 17% above that on Hartree–Fock's levels, and its rate at kT = 3 eV is 32% above theirs."}, "in_ωB97M-V": {"dipole_moment_D": 2.25, "mean_polarisability_Å³": 25.1}, "atoms_in_ωB97X-D3(BJ)_Å": "Zr 0.000 0.000 0.000; C 0.498 1.155 -2.956; C 0.589 1.158 -4.350; C 0.274 0.003 -5.071; C -0.129 -1.148 -4.391; C -0.216 -1.139 -2.996; C 0.097 0.009 -2.241; H 0.746 2.077 -2.415; H 0.904 2.063 -4.879; H 0.342 0.001 -6.163; H -0.379 -2.055 -4.951; H -0.541 -2.055 -2.487; C -2.293 -2.212 0.919; O -1.335 -1.310 0.450; H -3.098 -1.684 1.460; H -2.747 -2.761 0.076; H -1.838 -2.948 1.605; C 2.993 -0.844 1.156; O 1.751 -0.496 0.622; H 2.912 -1.755 1.774; H 3.391 -0.031 1.787; H 3.718 -1.040 0.347; C -0.833 3.052 0.998; O -0.474 1.795 0.506; H -1.798 3.003 1.533; H -0.068 3.433 1.697; H -0.935 3.773 0.169", "run_times": ["ωB97X-D3(BJ) relaxations of a neutral species, with its vibrations, and its single points in four functionals and with spin–orbit coupling, and its ions at that structure, its Hartree–Fock orbitals and its dipole in small fields, in PySCF (27 atoms): 1,813 s on 16 vCPUs (AMD EPYC).", "ωB97X-D3(BJ) single points of a neutral and its cation, with the neutral's Hartree–Fock orbitals and G0W0 levels, in PySCF (27 atoms): 932 s on 16 vCPUs (AMD EPYC)."]}